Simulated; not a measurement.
{"formula": "Ga2O3", "space_group": "Pbcn", "property": "orbital make-up of the electronic states", "method": {"name": "r²SCAN, with Löwdin's projections of the states", "program": "our DFT code", "known_error": "In our tests on 61 crystals, our DFT code and VASP agreed within 0.05 eV on a centre and 1 point on a share nine times in ten, but another choice of orbitals often changes a share by 10 to 60% of itself, and typically moves a centre by 0.1 eV, or by 0.3 for an early metal's d and 0.7 for a metal's p."}, "notes": ["Our DFT code projects the states on free atoms' orbitals, made orthogonal by Löwdin's method, and our own script averages over energy, so counts and shares are approximate.", "A shell's centre is the mean energy of the middle 80% of its filled states, over all its element's atoms, and its marks are the means around their 10% and 90% points. Its count includes its share of the bonds, so a formally empty shell has one too.", "What a shell has below the lowest energy that is counted, as in the 2s bands of N, O and F, is left out, so its count can be short.", "Energies are from the valence-band top, and states are counted down to −12 eV, or −17 for Ga 4s. A shell may have gaps between its marks, so its centre is a mean and needn't be a level. Weight in a distant band can pull a mark far out, and the centre too.", "The shares of the highest filled and the lowest empty state are means over any states that are degenerate with them. Those within 0.3 eV can differ, since a flatter band nearby can outweigh that state.", "The rest of the states lies in shells that aren't named, such as most elements' outer s, or in no orbital, as between the atoms.", "The remaining notes are on the crystal's structure and ground state.", "The gap in r²SCAN is typically 20 to 30% too narrow, by our tests."], "caution": "The crystal's structure or ground state is in some doubt; see the notes after the results.", "values": {"filled_shells": {"Ga 4s": {"electrons_per_atom": 0.5, "centre_eV": -5.48, "lower_mark_eV": -6.7, "upper_mark_eV": -2.7}, "Ga 4p": {"electrons_per_atom": 0.7, "centre_eV": -3.37, "lower_mark_eV": -5.6, "upper_mark_eV": -1.3}, "O 2p": {"electrons_per_atom": 4.9, "centre_eV": -2.27, "lower_mark_eV": -5.6, "upper_mark_eV": -0.3}}, "shares_within_0.3_eV_of_the_valence_band_top_percent": {"O 2p": 96, "Ga 4p": 1, "the rest": 3}, "shares_within_0.3_eV_of_the_conduction_band_bottom_percent": {"Ga 4s": 58, "O 2p": 5, "Ga 4p": 3, "the rest": 34}, "shares_of_the_highest_filled_state_percent": {"O 2p": 97, "the rest": 3}, "shares_of_the_lowest_empty_state_percent": {"Ga 4s": 63, "Ga 4p": 1, "the rest": 36}}, "structure": {"cell": {"a": 7.35, "b": 4.996, "c": 5.11}, "sites": [["Ga", "8d", 0.1138, 0.2473, 0.0286], ["O", "4c", 0, 0.9526, 0.25], ["O", "8d", 0.1537, 0.3925, 0.3972]], "relaxed_in": "r²SCAN", "starting_structure": "a calculated one from the Materials Cloud three-dimensional crystals database, as copied in the data set Massive Atomic Diversity"}, "ground_state": {"method": "r²SCAN", "program": "our DFT code", "energy_above_hull_meV_per_atom": 77, "magnetic_order": "none"}, "notes_on_the_results": {"notes": ["The remaining notes are on the crystal's structure and ground state.", "The crystal lies 77 meV per atom above another structure of this formula, a measured one (COD 2004987) in space group C2/m."]}, "run_times": {"this_property": ["Our DFT code, r²SCAN single point with density of states (20 atoms, 100 k-points, 968-point k-mesh for the density of states): 13 s on 16 vCPUs (AMD EPYC)."]}}